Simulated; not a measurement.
{"formula": "V2AlSb3", "space_group": "P-4m2", "property": "Mössbauer parameters", "of": {"nucleus": "121Sb"}, "method": {"name": "r²SCAN", "program": "dft", "known_error": "In our tests its isomer shifts missed 16 measured ones by 0.5 mm/s on average, and its quadrupole couplings missed 83 measured ones of various elements, three of them Sb's, by 10% in the median."}, "notes": ["The parameters are for atoms at rest. Velocities are for the γ ray of 37.13 keV. The coupling is eQVzz, for the ground level's tabulated quadrupole moment Q of −543 mb (Stone, IAEA, INDC(NDS)-0833, 2021). A site's number counts its element's sites in the structure's order.", "The hyperfine field rests on the calculated magnetic order, leaves out its orbital and dipolar parts, and isn't given as a value. At Sb in Pd₂MnSb it was 15% too large (Phys. Rev. C 13, OSTI 7362589).", "The isomer shift is against InSb, from the density at the nucleus by a straight line that is fitted to the measured shifts of 16 sites. In our tests that line put InSb itself at +0.47 mm/s, and not at zero. How well it ranks similar crystals hasn't been tested.", "Spin–orbit coupling is left out, which can move the gradients at and beside Sb. In our tests it moved some heavy elements' by next to nothing, and Bi's in Bi₂Se₃ by over half.", "The gradients are those of the magnetic state, whose order, uneven filling of the orbitals or slight distortion can give a site a gradient or an asymmetry that the structure's symmetry forbids."], "caution": "The crystal's structure or ground state is in some doubt; see the notes after the results.", "values": {"sites": {"Sb1": {"isomer_shift_mm_per_s": 1.97, "quadrupole_coupling_mm_per_s": 2.99, "Vzz_1e21_V_per_m2": -6.82, "asymmetry": 0, "Vzz_axis": "along c", "contact_hyperfine_field_T": null}, "Sb2": {"isomer_shift_mm_per_s": 0.08, "quadrupole_coupling_mm_per_s": -0.16, "Vzz_1e21_V_per_m2": 0.37, "asymmetry": 0.38, "Vzz_axis": "at right angles to c", "contact_hyperfine_field_T": null}}, "mean_isomer_shift_mm_per_s": 0.71}, "structure": {"cell": {"a": 3.76, "c": 7.957}, "sites": [["V", "2g", 0, 0.5, 0.2541], ["Al", "1a", 0, 0, 0], ["Sb", "1b", 0.5, 0.5, 0], ["Sb", "2g", 0, 0.5, 0.6163]], "relaxed_in": "r²SCAN", "starting_structure": "a calculated one from the Alexandria database"}, "ground_state": {"method": "r²SCAN", "program": "dft", "energy_above_hull_meV_per_atom": 169, "magnetic_order": "antiferromagnetic", "kind_of_order_is_decided_in_this_method": false}, "notes_on_the_results": {"notes": ["At Sb1 the calculation gives a contact hyperfine field of zero.", "At Sb2 the calculation gives a contact hyperfine field of size 4.7 T.", "By Löwdin's projections, Sb1's valence shell holds 1.38 s and 3.49 p electrons, of which the p orbital along the axis of Vzz holds 1.27 electrons, and the two across it 1.11 each on average; Sb2's valence shell holds 1.67 s and 3.44 p electrons, of which the p orbital along the axis of Vzz holds 1.14 electrons, and the two across it 1.15 each on average. These counts move charge from anions to cations, so they compare only between sites with like neighbours, and to about 0.03 electron. In our tests an imbalance of under 0.2 electron followed the gradient poorly. In a few test crystals an s electron was worth about −19 mm/s of shift, and a p electron +1.", "The remaining notes are on the crystal's structure and ground state.", "The magnetic order is undecided, since the lowest states are too close to rank with confidence. Only some starts reach its moments, and DFT often gives such a metal moments that the real one lacks, so this one's may not be real."]}, "run_times": {"this_property": ["r²SCAN single point with electric field gradients, 2 runs (6 atoms, spin-polarised): 59 s (1,620 k-points) and 2.3 min (3,388 k-points) on 16 vCPUs (AMD EPYC).", "r²SCAN single point (6 atoms, 784 k-points, spin-polarised): 3.0 min on 4 vCPUs (Intel Xeon).", "Together these used 65 vCPU-minutes."]}}